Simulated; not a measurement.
{"formula": "C24H42As2Cl2Pd", "space_group": "P-1", "property": "relaxed structure and formation energy", "method": {"name": "r²SCAN+rVV10", "program": "dft", "known_error": "On molecular and organic crystals with hydrogen in our tests, none with a Hubbard U, it put 14 formation energies 0.1 eV per atom below their measured enthalpies, and made volumes 5% too small, on average. Its competing phases and elements may have used any of our builds. Put on one zero, their energies agreed within 0.13 meV per atom in nine of ten, but about one magnetic run in fifty ended in another state."}, "notes": ["The hull is built from a list of measured and predicted phases of these elements, in the same method. Most of those were relaxed by a learned potential and then loosely by DFT, which in a few left the potential's cell as it was.", "In our tests the cohesive energies of 22 transition metals missed by 0.4 eV per atom on average, and a compound carries its elements' errors in proportion.", "The formation energy leaves out zero-point energy, which matters with so much hydrogen.", "The cohesive energy is relative to free atoms, and not to free molecules.", "An organic compound can lie far above the hull and still keep, since its bonds change only over high barriers.", "The groups are judged by their atoms' distances, and leave out bonds to metals.", "A label such as C1 counts that element's sites, in the structure's order.", "Our list of phases has no other structure of this formula, so none was compared.", "In a crystal of molecules, the gap in r²SCAN+rVV10 was typically 35 to 45% narrower than by G₀W₀ in our tests."], "values": {"formation_energy_eV_per_atom": -0.107, "energy_above_hull_meV_per_atom": 130, "cohesive_energy_eV_per_atom": 4.28, "band_gap_eV": 2.56, "gap_is_direct": false, "least_direct_gap_eV": 2.6, "density_g_per_cm3": 1.67, "volume_Å3_per_atom": 9.21, "magnetic_order": "none", "covalent_groups_of_non_metals_per_formula_unit": {"C12H21As": 2}, "dimensions_of_bonding": 0, "is_polar": false, "nearest_neighbours_Å": {"C–H": 1.08, "C–C": 1.33, "C–As": 1.97, "Pd–Cl": 2.32}, "neighbours": {"Pd": "2 Cl at 2.32 Å and 2 As at 2.40 Å [PdCl₂As₂ square]", "C1, C3 and C6": "3 H at 1.09 to 1.10 Å and 1 C at 1.50 Å", "C2, C10 and C12": "2 H at 1.09 to 1.10 Å (107 to 109° apart), 1 C at 1.49 Å and 1 As at 1.97 Å (C–C–As 112 to 117°)", "C4, C5 and C9": "3 C at 1.33 to 1.50 Å", "C7, C8 and C11": "2 H at 1.08 Å (117° apart) and 1 C at 1.33 to 1.34 Å", "As": "3 C at 1.97 Å and 1 Pd at 2.40 Å", "H1, H2, H3, H4, H5, H6, H7, H8, H9, H10, H11, H12, H13, H14, H15, H16, H17, H18, H19, H20 and H21": "1 C at 1.08 to 1.10 Å", "Cl": "1 Pd at 2.32 Å"}, "lowest_mixture_of_other_formulas": [{"formula": "CH4", "space_group": "I-43m", "share_of_atoms": 0.739, "formation_energy_eV_per_atom": -0.258, "structure_is_from": "the Materials Project"}, {"formula": "C", "share_of_atoms": 0.19}, {"formula": "AsCl3", "space_group": "P2_12_12_1", "share_of_atoms": 0.038, "formation_energy_eV_per_atom": -0.905, "structure_is_from": "the Materials Project"}, {"formula": "PdAs2", "space_group": "Pa-3", "share_of_atoms": 0.024, "formation_energy_eV_per_atom": -0.36, "structure_is_from": "the Materials Project"}, {"formula": "Pd2As", "space_group": "Cmc2_1", "share_of_atoms": 0.009, "formation_energy_eV_per_atom": -0.385, "structure_is_from": "the Materials Project"}], "energy_above_that_mixture_meV_per_atom": 130}, "structure": {"cell": {"a": 7.835, "b": 9.197, "c": 9.991, "alpha": 69.11, "beta": 82.23, "gamma": 76.94}, "sites": [["Pd", "1a", 0, 0, 0], ["C", "2i", 0.0785, 0.1358, 0.2725], ["C", "2i", 0.0974, 0.6665, 0.3369], ["C", "2i", 0.2068, 0.5557, -0.0046], ["C", "2i", 0.2187, 0.5303, 0.4314], ["C", "2i", 0.2313, 0.0115, 0.3395], ["C", "2i", 0.2768, 0.5531, 0.558], ["C", "2i", 0.2683, 0.393, 0.4064], ["C", "2i", 0.2745, 0.9853, 0.472], ["C", "2i", 0.3356, 0.6638, 0.9611], ["C", "2i", 0.3396, 0.9215, 0.2491], ["C", "2i", 0.3935, 0.7343, 0.8266], ["C", "2i", 0.394, 0.6907, 0.085], ["As", "2i", 0.2047, 0.8172, 0.1707], ["H", "2i", -0.0186, 0.0855, 0.2423], ["H", "2i", 0.0074, 0.6283, 0.288], ["H", "2i", 0.0172, 0.7406, 0.3956], ["H", "2i", 0.0122, 0.1978, 0.3455], ["H", "2i", 0.0835, 0.6041, 0.0443], ["H", "2i", 0.1213, 0.221, 0.1721], ["H", "2i", 0.1625, 0.5808, 0.6273], ["H", "2i", 0.1765, 0.5382, 0.8994], ["H", "2i", 0.1994, 0.0521, 0.5378], ["H", "2i", 0.2237, 0.3752, 0.3163], ["H", "2i", 0.2592, 0.4397, 0.0719], ["H", "2i", 0.3635, 0.4475, 0.6218], ["H", "2i", 0.3529, 0.2931, 0.4773], ["H", "2i", 0.344, 0.6535, 0.525], ["H", "2i", 0.3492, 0.7136, 0.738], ["H", "2i", 0.3886, 0.8985, 0.518], ["H", "2i", 0.3951, 1.0006, 0.151], ["H", "2i", 0.4479, 0.8329, 0.3058], ["H", "2i", 0.4349, 0.579, 0.1716], ["H", "2i", 0.4844, 0.8149, 0.8007], ["H", "2i", 0.5005, 0.7572, 0.0537], ["Cl", "2i", 0.2232, 0.139, 0.8922]], "relaxed_in": "r²SCAN+rVV10", "before_relaxation": {"source": "a measured one from the Crystallography Open Database", "space_group": "P-1", "cell": {"a": 7.982, "b": 9.366, "c": 10.169, "alpha": 68.17, "beta": 82.14, "gamma": 77.17}, "sites": [["Pd", "1a", 0, 0, 0], ["C", "2i", 0.0855, 0.1334, 0.2681], ["C", "2i", 0.099, 0.672, 0.3354], ["C", "2i", 0.2085, 0.5559, 0.0028], ["C", "2i", 0.2167, 0.5405, 0.4328], ["C", "2i", 0.2356, 0.0094, 0.3344], ["C", "2i", 0.267, 0.5614, 0.5557], ["C", "2i", 0.268, 0.4012, 0.4123], ["C", "2i", 0.2818, 0.9833, 0.4615], ["C", "2i", 0.3301, 0.6682, 0.9642], ["C", "2i", 0.3373, 0.9203, 0.2447], ["C", "2i", 0.3848, 0.7367, 0.8317], ["C", "2i", 0.3869, 0.6995, 0.0841], ["As", "2i", 0.2018, 0.8207, 0.1685], ["H", "2i", 0.0013, 0.0847, 0.2464], ["H", "2i", 0.0208, 0.6264, 0.3013], ["H", "2i", 0.0271, 0.7321, 0.3917], ["H", "2i", 0.0316, 0.1864, 0.3344], ["H", "2i", 0.1016, 0.597, 0.0475], ["H", "2i", 0.1259, 0.2098, 0.1804], ["H", "2i", 0.1638, 0.5938, 0.6097], ["H", "2i", 0.1827, 0.5428, 0.9169], ["H", "2i", 0.2164, 0.0406, 0.5172], ["H", "2i", 0.2343, 0.3889, 0.3316], ["H", "2i", 0.2615, 0.4544, 0.0692], ["H", "2i", 0.3327, 0.4624, 0.6162], ["H", "2i", 0.3374, 0.3163, 0.4787], ["H", "2i", 0.3385, 0.6421, 0.5241], ["H", "2i", 0.347, 0.7153, 0.7575], ["H", "2i", 0.3808, 0.9072, 0.4978], ["H", "2i", 0.3968, 0.9929, 0.1643], ["H", "2i", 0.4268, 0.8382, 0.3023], ["H", "2i", 0.43, 0.5985, 0.1584], ["H", "2i", 0.4619, 0.8074, 0.8105], ["H", "2i", 0.4833, 0.7574, 0.0486], ["Cl", "2i", 0.218, 0.135, 0.8894]]}}, "measured": ["Measured at 173 K: a = 7.982 Å, b = 9.366 Å, c = 10.169 Å, α = 68.17°, β = 82.14° and γ = 77.17° (Phadnis et al., New Journal of Chemistry, 2003; COD 7050608). The relaxed volume is 4.8% smaller. In the measured cell, the relaxed fractional coordinates put every atom but H within 0.12 Å of its measured place, and every H within 0.28 Å. A measured place of H is often rough, above all where it was found with X-rays, which hardly see H and put it too near the atom that it is bonded to."], "notes_on_the_results": {"notes": ["DFT reaches this structure both by itself and after a learned potential has taken the relaxation's first steps. No distortion of lower symmetry was looked for, except any that an order of spins or orbitals brings, so the crystal may be unstable against one.", "The strongest bonds, judged by their lengths, form separate PdC₂₄As₂H₄₂Cl₂ groups, and the shortest contact between those is H–H at 2.26 Å. Between atoms other than H it is C–C at 3.42 Å.", "The formation energy is relative to fcc Pd (ferromagnetic in r²SCAN+rVV10, unlike the real metal; the moments lower that metal by about 10 meV per Pd atom), graphite, grey As, H₂ molecules and Cl₂ molecules.", "No moments survive from a start with parallel spins.", "The band gap is indirect, from the zone-boundary point k = (0.5, 0.5, 0) to the zone-boundary point k = (0, 0.5, 0.5). The least direct gap lies at the zone-boundary point k = (0, 0.5, 0.5). Here k is in the reciprocal axes of the conventional cell."]}, "run_times": {"relaxation_and_ground_state": ["The learned potential PET-MAD, first guess at the structure, which DFT may not use (71 atoms): 28 s on 4 vCPUs (Intel Xeon).", "r²SCAN+rVV10 single point, 2 runs (71 atoms, 18 k-points, spin-polarised): 32 s each on 16 vCPUs (Intel Xeon).", "r²SCAN+rVV10 relaxation, 4 runs (71 atoms): from 20 s (12 k-points, 7 steps) to 79 s (18 k-points, 14 steps) on 16 vCPUs, summing to 2.6 min.", "r²SCAN+rVV10 single point with band energies, 2 runs (71 atoms, 18 k-points): 13 s (bands at 30 k-points) and 26 s (bands at 76 k-points) on 16 vCPUs (AMD EPYC).", "Together these used 71 vCPU-minutes."]}}